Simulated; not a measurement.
{"formula": "RbNaAs2O6", "space_group": "C2/c", "property": "spin–orbit splittings at the band edges", "method": {"name": "r²SCAN with spin–orbit coupling", "program": "dft", "known_error": "In our tests on 11 semiconductors with no atom heavier than tellurium, r²SCAN's split-off energies were typically 5% under the measured ones (in Carrier and Wei, arXiv:cond-mat/0403409), while its gaps are usually too narrow, and its spin splittings have had only one test against measurement (Sakano et al., arXiv:1205.3005)."}, "notes": ["The bands, and so the gap, were made self-consistent with spin–orbit coupling, with no atom moved.", "The crystal has an inversion, which with time reversal keeps every level twofold, so no band's spins are split.", "Coordinates of k are in the reciprocal axes of the conventional cell.", "The remaining notes are on the crystal's structure and ground state.", "The gap in r²SCAN is typically 20 to 30% too narrow, by our tests."], "structure": {"cell": {"a": 11.158, "b": 11.969, "c": 4.887, "beta": 93.06}, "sites": [["Rb", "4e", 0, 0.1144, 0.25], ["Na", "4e", 0, 0.6729, 0.25], ["As", "8f", 0.2139, 0.4167, 0.2431], ["O", "8f", 0.1222, 0.3172, 0.1416], ["O", "8f", 0.1401, 0.0966, 0.7545], ["O", "8f", 0.1681, 0.4556, 0.5743]], "relaxed_in": "r²SCAN", "starting_structure": "a calculated one from the Alexandria database"}, "values": {"r²SCAN_gap_without_the_coupling_eV": 3.77, "r²SCAN_gap_with_the_coupling_eV": 3.77, "valence_top_at": "zone-boundary point k = (0, 1, 0)", "conduction_bottom_at": "Γ", "valence_spin_splitting_meV": 0, "valence_spin_splitting_coefficient_α_eV_Å": 0, "conduction_spin_splitting_meV": 0, "conduction_spin_splitting_coefficient_α_eV_Å": 0}, "ground_state": {"method": "r²SCAN", "program": "dft", "energy_above_hull_meV_per_atom": 44, "magnetic_order": "none"}, "notes_on_the_results": {"notes": ["Without the coupling, neither edge is a threefold level that lies clear of the other bands, so no split-off energy is given."]}, "run_times": {"this_property": ["r²SCAN+SOC single point with band energies (20 atoms, 30 k-points, with a search for the band edges over many further k-points): 33 s on 16 vCPUs (Intel Xeon)."]}}